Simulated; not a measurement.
{"formula": "Pd3Au", "space_group": "I4/mmm", "property": "magnetic ordering temperature, exchange couplings and magnons", "method": {"name": "r²SCAN linear response, with a classical Monte Carlo", "program": "The DFT code and UppASD 6.0.2"}, "notes": ["The spins are turned slightly, with all the electrons free to relax, and the energy is mapped on E = −Σ J e·e over pairs of unit vectors, so a positive J favours parallel spins.", "The Curie–Weiss temperature is much rougher than an ordering temperature, and can have the wrong sign where couplings compete.", "A coupling's neighbours are the number of such pairs that an atom of its first site has, on average.", "An element's sites are numbered as they come in the structure.", "The values leave out spin–orbit coupling."], "caution": "Some of these results are doubtful; see the notes after them.", "values": {"curie_temperature_K": 146, "mean_field_temperature_K": 185, "curie_weiss_temperature_K": 185, "model_keeps_the_order": true, "magnon_bandwidth_meV": 391, "spin_wave_stiffness_meV_Å2": 471, "exchange_stiffness_pJ_per_m": 2.4, "mean_spins_with_what_they_induce_μB": {"Pd2": 0.39}, "chief_couplings": [{"pair": "Pd2–Pd2", "distance_Å": 2.8, "neighbours": 4, "J_meV": 6.68}, {"pair": "Pd2–Pd2", "distance_Å": 3.96, "neighbours": 2, "J_meV": 2.64}, {"pair": "Pd2–Pd2", "distance_Å": 3.96, "neighbours": 4, "J_meV": 1.3}, {"pair": "Pd2–Pd2", "distance_Å": 4.86, "neighbours": 8, "J_meV": 0.25}, {"pair": "Pd2–Pd2", "distance_Å": 5.61, "neighbours": 4, "J_meV": 1.87}, {"pair": "Pd2–Pd2", "distance_Å": 5.61, "neighbours": 8, "J_meV": 0.72}, {"pair": "Pd2–Pd2", "distance_Å": 6.27, "neighbours": 8, "J_meV": -0.2}, {"pair": "Pd2–Pd2", "distance_Å": 6.87, "neighbours": 8, "J_meV": -0.36}]}, "structure": {"cell": {"a": 3.964, "c": 7.928}, "sites": [["Pd", "2a", 0, 0, 0], ["Pd", "4d", 0, 0.5, 0.25], ["Au", "2b", 0, 0, 0.5]], "relaxed_in": "r²SCAN", "starting_structure": "a calculated one from the Alexandria database"}, "ground_state": {"method": "r²SCAN", "program": "dft", "energy_above_hull_meV_per_atom": 0, "magnetic_order": "ferromagnetic"}, "notes_on_the_results": {"notes": ["In this calculation it is a metal. The moment on Pd1 (0.22 μB) counts as induced, and not as a spin. Induced moments are by Hirshfeld's partitioning.", "All of one atom's couplings add up to: Pd2 +47.8 meV. The model fades them out between 12 and 24 Å, and each sum is of the faded ones, though the chief couplings are given whole.", "In the model this order is stable against every small turn, so no spiral, canting or other order lies lower.", "Moments this small change their size as they turn, which the model leaves out, so the temperatures may be wrong by a factor of two or more.", "The magnons are from linear spin-wave theory without anisotropy. The higher magnons would be broadened by the electrons' spin flips. The model holds these small moments at a fixed size, so its magnons may be far off.", "The response is on a k-mesh of 2,025 points, with a smearing of 0.1 eV.", "A metal's distant couplings converge slowly. In our test on 142 metals of up to 16 atoms, by the force theorem, a k-mesh 1.5 times as fine, with the couplings faded out by 36 Å, changed the mean-field temperature by a median 1%. It changed those stiffnesses and magnon speeds that we would give as values by a median 3%, and one in ten by over 14%, and it reversed the order's stability against small turns in 9 of the metals.", "The remaining notes are on the crystal's structure and ground state.", "DFT often gives a metal weak moments that the real one lacks, so this one's may not be real.", "Spin–orbit coupling takes the ground state's largest spin moment from 0.24 to 0.15 μB."]}, "run_times": {"this_property": ["r²SCAN single point (4 atoms, 245 k-points, spin-polarised, light settings): 6 s on 4 vCPUs (AMD EPYC).", "r²SCAN single point with exchange couplings (4 atoms, 2,025 k-points, spin-polarised): 6.0 min on 8 vCPUs (Intel Xeon).", "UppASD, classical Heisenberg Monte Carlo temperature scan with the model's ground state and spin waves (2 spins and 1,876 couplings per cell, supercells of some thousands of spins): 4.7 min on 4 vCPUs (Intel Xeon).", "Together these used 67 vCPU-minutes."]}}